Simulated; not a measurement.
{"series": "Responses to fields and strains: ZrO2 with n Al on cation sites and n H on anion sites, in a cell of 32 formula units, stress-free", "what_changes": "the number n", "about": "These values are gathered from the members' own records, and the series may have further members that aren't given here. A pair of members is compared in the methods that have both. The methods disagree on it if two put it in opposite orders, each by more than any stated margin, and it's otherwise too close to tell if one is within that margin. Signs are counted likewise. A percentage is null where the mean size is within the margin. Agreement between methods doesn't show that they're right.", "quantities": [{"quantity": "the polar phase's mean static permittivity", "methods_and_checks": ["DFT, for one domain at 0 K, from structures that the learned potential PET-MAD proposed. Each functional has its own relaxations. Against measurements, the static permittivity of stress-free cells in r²SCAN+rVV10 had errors of −31 to +145% (8 values) in HfO2 and its alloys and −11 to +27% (6 values) in ZrO2 and its alloys."], "members": [{"member": "n = 0 (Zr32O64)", "r²SCAN+rVV10": 25.0, "r²SCAN": 25.8, "PBEsol": 26.4, "LDA": 24.5, "HSE06": 24.8}, {"member": "n = 1 (Zr31AlO63H)", "r²SCAN+rVV10": 25.0, "r²SCAN": 25.8, "PBEsol": 26.3, "LDA": 24.5, "HSE06": 24.8}, {"member": "n = 2 (Zr30Al2O62H2)", "r²SCAN+rVV10": 25.1, "r²SCAN": 25.8, "PBEsol": 26.3, "LDA": 24.8, "HSE06": 24.8}], "agreement": {"margin": 0.2, "all methods": {"on_each_member's_sign": {"agree": 3, "disagree": 0}, "on_each_pair's_order": {"agree": 0, "disagree": 0, "too_close_to_tell": 3}}, "r²SCAN against r²SCAN+rVV10": {"on_each_member's_sign": {"agree": 3, "disagree": 0}, "on_each_pair's_order": {"agree": 0, "disagree": 0, "too_close_to_tell": 3}, "mean_difference": 0.767, "mean_absolute_difference_as_percent_of_the_mean_size": 3.1, "mean_absolute_difference_in_changes_between_members_as_percent_of_their_mean_size": null}, "PBEsol against r²SCAN+rVV10": {"on_each_member's_sign": {"agree": 3, "disagree": 0}, "on_each_pair's_order": {"agree": 0, "disagree": 0, "too_close_to_tell": 3}, "mean_difference": 1.3, "mean_absolute_difference_as_percent_of_the_mean_size": 5.2, "mean_absolute_difference_in_changes_between_members_as_percent_of_their_mean_size": null}, "LDA against r²SCAN+rVV10": {"on_each_member's_sign": {"agree": 3, "disagree": 0}, "on_each_pair's_order": {"agree": 0, "disagree": 0, "too_close_to_tell": 3}, "mean_difference": -0.433, "mean_absolute_difference_as_percent_of_the_mean_size": 1.7, "mean_absolute_difference_in_changes_between_members_as_percent_of_their_mean_size": null}, "HSE06 against r²SCAN+rVV10": {"on_each_member's_sign": {"agree": 3, "disagree": 0}, "on_each_pair's_order": {"agree": 0, "disagree": 0, "too_close_to_tell": 3}, "mean_difference": -0.233, "mean_absolute_difference_as_percent_of_the_mean_size": 0.9, "mean_absolute_difference_in_changes_between_members_as_percent_of_their_mean_size": null}}}, {"quantity": "the polar phase's e33, in C/m²", "methods_and_checks": ["DFT, for one domain at 0 K, from structures that the learned potential PET-MAD proposed. Each functional has its own relaxations. Signs are for an axis along the polarisation, as counted from the fluorite structure. This quantity wasn't checked against measurements in HfO2 or ZrO2."], "members": [{"member": "n = 0 (Zr32O64)", "r²SCAN+rVV10": -1.66, "r²SCAN": -1.48, "PBEsol": -1.56, "LDA": -1.78, "HSE06": -1.41}, {"member": "n = 1 (Zr31AlO63H)", "r²SCAN+rVV10": -1.82, "r²SCAN": -1.65, "PBEsol": -1.73, "LDA": -1.94, "HSE06": -1.57}, {"member": "n = 2 (Zr30Al2O62H2)", "r²SCAN+rVV10": -1.99, "r²SCAN": -1.79, "PBEsol": -1.93, "LDA": -2.2, "HSE06": -1.7}], "agreement": {"margin": 0.015, "all methods": {"on_each_member's_sign": {"agree": 3, "disagree": 0}, "on_each_pair's_order": {"agree": 3, "disagree": 0}}, "r²SCAN against r²SCAN+rVV10": {"on_each_member's_sign": {"agree": 3, "disagree": 0}, "on_each_pair's_order": {"agree": 3, "disagree": 0}, "mean_difference": 0.183, "mean_absolute_difference_as_percent_of_the_mean_size": 10.1, "mean_absolute_difference_in_changes_between_members_as_percent_of_their_mean_size": 9.1}, "PBEsol against r²SCAN+rVV10": {"on_each_member's_sign": {"agree": 3, "disagree": 0}, "on_each_pair's_order": {"agree": 3, "disagree": 0}, "mean_difference": 0.0833, "mean_absolute_difference_as_percent_of_the_mean_size": 4.6, "mean_absolute_difference_in_changes_between_members_as_percent_of_their_mean_size": 12.1}, "LDA against r²SCAN+rVV10": {"on_each_member's_sign": {"agree": 3, "disagree": 0}, "on_each_pair's_order": {"agree": 3, "disagree": 0}, "mean_difference": -0.15, "mean_absolute_difference_as_percent_of_the_mean_size": 8.2, "mean_absolute_difference_in_changes_between_members_as_percent_of_their_mean_size": 27.3}, "HSE06 against r²SCAN+rVV10": {"on_each_member's_sign": {"agree": 3, "disagree": 0}, "on_each_pair's_order": {"agree": 3, "disagree": 0}, "mean_difference": 0.263, "mean_absolute_difference_as_percent_of_the_mean_size": 14.4, "mean_absolute_difference_in_changes_between_members_as_percent_of_their_mean_size": 12.1}}}, {"quantity": "the polar phase's d33 with its plane clamped, in pm/V", "methods_and_checks": ["DFT, for one domain at 0 K, from structures that the learned potential PET-MAD proposed. Each functional has its own relaxations. Signs are for an axis along the polarisation, as counted from the fluorite structure. This quantity wasn't checked against measurements in HfO2 or ZrO2."], "members": [{"member": "n = 0 (Zr32O64)", "r²SCAN+rVV10": -4.43, "r²SCAN": -3.9, "PBEsol": -4.29, "LDA": -4.76, "HSE06": -3.56}, {"member": "n = 1 (Zr31AlO63H)", "r²SCAN+rVV10": -4.97, "r²SCAN": -4.44, "PBEsol": -4.89, "LDA": -5.37, "HSE06": -4.07}, {"member": "n = 2 (Zr30Al2O62H2)", "r²SCAN+rVV10": -5.6, "r²SCAN": -4.95, "PBEsol": -5.66, "LDA": -6.37, "HSE06": -4.52}], "agreement": {"margin": 0.05, "all methods": {"on_each_member's_sign": {"agree": 3, "disagree": 0}, "on_each_pair's_order": {"agree": 3, "disagree": 0}}, "r²SCAN against r²SCAN+rVV10": {"on_each_member's_sign": {"agree": 3, "disagree": 0}, "on_each_pair's_order": {"agree": 3, "disagree": 0}, "mean_difference": 0.57, "mean_absolute_difference_as_percent_of_the_mean_size": 11.4, "mean_absolute_difference_in_changes_between_members_as_percent_of_their_mean_size": 10.3}, "PBEsol against r²SCAN+rVV10": {"on_each_member's_sign": {"agree": 3, "disagree": 0}, "on_each_pair's_order": {"agree": 3, "disagree": 0}, "mean_difference": 0.0533, "mean_absolute_difference_as_percent_of_the_mean_size": 1.9, "mean_absolute_difference_in_changes_between_members_as_percent_of_their_mean_size": 17.1}, "LDA against r²SCAN+rVV10": {"on_each_member's_sign": {"agree": 3, "disagree": 0}, "on_each_pair's_order": {"agree": 3, "disagree": 0}, "mean_difference": -0.5, "mean_absolute_difference_as_percent_of_the_mean_size": 10.0, "mean_absolute_difference_in_changes_between_members_as_percent_of_their_mean_size": 37.6}, "HSE06 against r²SCAN+rVV10": {"on_each_member's_sign": {"agree": 3, "disagree": 0}, "on_each_pair's_order": {"agree": 3, "disagree": 0}, "mean_difference": 0.95, "mean_absolute_difference_as_percent_of_the_mean_size": 19.0, "mean_absolute_difference_in_changes_between_members_as_percent_of_their_mean_size": 17.9}}}, {"quantity": "the tetragonal phase's mean static permittivity", "methods_and_checks": ["DFT, for one domain at 0 K, from structures that the learned potential PET-MAD proposed. Each functional has its own relaxations. Against measurements, the static permittivity of stress-free cells in r²SCAN+rVV10 had errors of −31 to +145% (8 values) in HfO2 and its alloys and −11 to +27% (6 values) in ZrO2 and its alloys."], "members": [{"member": "n = 0 (Zr32O64)", "r²SCAN+rVV10": 48.7, "r²SCAN": 56.8, "PBEsol": 51.5, "LDA": 40.2, "HSE06": 52.3}, {"member": "n = 1 (Zr31AlO63H)", "r²SCAN+rVV10": 44.5, "r²SCAN": 51.2, "PBEsol": 47.1, "LDA": 36.9, "HSE06": 47.5}, {"member": "n = 2 (Zr30Al2O62H2)", "note": "In HSE06 the tetragonal cell has distorted with the cell's own period, and only 60% of the Hf and Zr that could have eight bonds keep them. That can halve its permittivity. The other methods are in a less distorted form.", "r²SCAN+rVV10": 40.4, "r²SCAN": 45.5, "PBEsol": 43.0, "LDA": 36.0, "HSE06": 35.5}], "agreement": {"margin": 0.4, "all methods": {"on_each_member's_sign": {"agree": 3, "disagree": 0}, "on_each_pair's_order": {"agree": 3, "disagree": 0}}, "r²SCAN against r²SCAN+rVV10": {"on_each_member's_sign": {"agree": 3, "disagree": 0}, "on_each_pair's_order": {"agree": 3, "disagree": 0}, "mean_difference": 6.63, "mean_absolute_difference_as_percent_of_the_mean_size": 14.9, "mean_absolute_difference_in_changes_between_members_as_percent_of_their_mean_size": 36.1}, "PBEsol against r²SCAN+rVV10": {"on_each_member's_sign": {"agree": 3, "disagree": 0}, "on_each_pair's_order": {"agree": 3, "disagree": 0}, "mean_difference": 2.67, "mean_absolute_difference_as_percent_of_the_mean_size": 6.0, "mean_absolute_difference_in_changes_between_members_as_percent_of_their_mean_size": 2.4}, "LDA against r²SCAN+rVV10": {"on_each_member's_sign": {"agree": 3, "disagree": 0}, "on_each_pair's_order": {"agree": 3, "disagree": 0}, "mean_difference": -6.83, "mean_absolute_difference_as_percent_of_the_mean_size": 15.3, "mean_absolute_difference_in_changes_between_members_as_percent_of_their_mean_size": 49.4}, "HSE06 against r²SCAN+rVV10": {"on_each_member's_sign": {"agree": 3, "disagree": 0}, "on_each_pair's_order": {"agree": 3, "disagree": 0}, "mean_difference": 0.567, "mean_absolute_difference_as_percent_of_the_mean_size": 8.6, "mean_absolute_difference_in_changes_between_members_as_percent_of_their_mean_size": 102.4}}}, {"quantity": "the monoclinic phase's mean static permittivity", "methods_and_checks": ["DFT, for one domain at 0 K, from structures that the learned potential PET-MAD proposed. Each functional has its own relaxations. Against measurements, the static permittivity of stress-free cells in r²SCAN+rVV10 had errors of −31 to +145% (8 values) in HfO2 and its alloys and −11 to +27% (6 values) in ZrO2 and its alloys."], "members": [{"member": "n = 0 (Zr32O64)", "r²SCAN+rVV10": 19.8, "r²SCAN": 20.1, "PBEsol": 20.6, "LDA": 19.5, "HSE06": 19.2}, {"member": "n = 1 (Zr31AlO63H)", "r²SCAN+rVV10": 19.2, "r²SCAN": 19.5, "PBEsol": 20.0, "LDA": 19.0, "HSE06": 18.7}, {"member": "n = 2 (Zr30Al2O62H2)", "r²SCAN+rVV10": 19.1, "r²SCAN": 19.4, "PBEsol": 19.9, "LDA": 18.9, "HSE06": 18.8}], "agreement": {"margin": 0.2, "all methods": {"on_each_member's_sign": {"agree": 3, "disagree": 0}, "on_each_pair's_order": {"agree": 2, "disagree": 0, "too_close_to_tell": 1}}, "r²SCAN against r²SCAN+rVV10": {"on_each_member's_sign": {"agree": 3, "disagree": 0}, "on_each_pair's_order": {"agree": 2, "disagree": 0, "too_close_to_tell": 1}, "mean_difference": 0.3, "mean_absolute_difference_as_percent_of_the_mean_size": 1.5, "mean_absolute_difference_in_changes_between_members_as_percent_of_their_mean_size": 0.0}, "PBEsol against r²SCAN+rVV10": {"on_each_member's_sign": {"agree": 3, "disagree": 0}, "on_each_pair's_order": {"agree": 2, "disagree": 0, "too_close_to_tell": 1}, "mean_difference": 0.8, "mean_absolute_difference_as_percent_of_the_mean_size": 4.1, "mean_absolute_difference_in_changes_between_members_as_percent_of_their_mean_size": 0.0}, "LDA against r²SCAN+rVV10": {"on_each_member's_sign": {"agree": 3, "disagree": 0}, "on_each_pair's_order": {"agree": 2, "disagree": 0, "too_close_to_tell": 1}, "mean_difference": -0.233, "mean_absolute_difference_as_percent_of_the_mean_size": 1.2, "mean_absolute_difference_in_changes_between_members_as_percent_of_their_mean_size": 14.3}, "HSE06 against r²SCAN+rVV10": {"on_each_member's_sign": {"agree": 3, "disagree": 0}, "on_each_pair's_order": {"agree": 2, "disagree": 0, "too_close_to_tell": 1}, "mean_difference": -0.467, "mean_absolute_difference_as_percent_of_the_mean_size": 2.4, "mean_absolute_difference_in_changes_between_members_as_percent_of_their_mean_size": 42.9}}}]}